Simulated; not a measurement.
{"formula": "HgO", "space_group": "P3_221", "property": "vacancy", "of": {"defect": "O vacancy", "charge": 0}, "method": {"name": "r²SCAN+rVV10 supercell, relaxed in a fixed cell", "program": "dft", "known_error": "In 25 pure metals the vacancy's energy was 0.3 eV from the measured one on average and up to 1.1 eV off, and O's in twelve oxides 0.8 eV and up to 1.9; no alloy or metallic compound was checked, and of magnetic compounds only two oxides, whose O vacancies were 0.3 and 0.9 eV too high."}, "notes": ["It is in a supercell of 72 atoms that repeats every 11.3 Å.", "In the compound the chemical potential of O is at most its element's, and wherever it is lower, the vacancy costs less by as much.", "Only the neutral defect was calculated, though in a crystal with a gap a charged one may cost less.", "The values leave out spin–orbit coupling.", "The remaining notes are on the crystal's structure and ground state.", "The gap in r²SCAN+rVV10 is typically 20 to 30% too narrow, by our tests."], "structure": {"cell": {"a": 3.567, "c": 8.733}, "sites": [["Hg", "3a", 0.2426, 0, "2/3"], ["O", "3b", 0.5371, 0, "1/6"]], "relaxed_in": "r²SCAN+rVV10", "starting_structure": "a calculated one from the Materials Project"}, "values": {"formation_energy_with_its_atom_put_in_its_element_eV": 1.35, "the_same_with_no_atom_moved_eV": 2.3, "element_as": "O₂ molecules", "change_of_net_moment_muB": 0.0}, "ground_state": {"method": "r²SCAN+rVV10", "program": "dft", "energy_above_hull_meV_per_atom": 0, "magnetic_order": "none"}, "notes_on_the_results": {"notes": ["Relaxing moves the nearest atoms: 2 Hg by 0.31 Å inwards on average. The only distance that shortens by 0.4 Å or more, to under 3.6 Å, is Hg–Hg, from 3.27 to 2.62 Å.", "The crystal's gap in r²SCAN+rVV10 is 1.57 eV, and the vacancy leaves no level deep in it, and no free electrons or holes. Its filled levels lie in the valence band or near it, so any electrons that it frees lie that low, which doesn't rule out a deep donor.", "A learned potential (PET-OMat) gave DFT its first guess, and found no other low minimum by pushing the atoms around this vacancy. From the undistorted crystal, DFT reached the same energy."]}, "run_times": {"this_property": ["The learned potential PET-OMat, relaxations of a supercell with a vacancy (71 atoms, 1 defect position): 39 s on 16 vCPUs (AMD EPYC).", "r²SCAN+rVV10 relaxation in a fixed cell, 3 runs (9 k-points): from 45 s (72 atoms, 5 steps) to 62 s (71 atoms, 7 steps) on 16 vCPUs (AMD EPYC), summing to 2.6 min.", "r²SCAN+rVV10 single point, 6 runs (71 atoms): from 29 s (9 k-points) to 63 s (9 k-points, spin-polarised) on 16 vCPUs (AMD EPYC), summing to 4.8 min.", "r²SCAN+rVV10 single point, 2 runs (6 atoms): 4 s (108 k-points) and 6 s (192 k-points) on 4 vCPUs (AMD EPYC).", "Together these used 2.1 vCPU-hours.", "Its runs, timed or not, include those on the perfect crystal, but not any shared ones behind its element's energy."]}}